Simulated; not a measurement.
{"subject": "A step of wet etching: the Ge–H bond of GeH(SiH₃)F–H, attacked in water by OH⁻, with 3 further water molecules", "context": "The cluster is a free molecule that stands for one site of SiGe, with no lattice to hold it. The etchant is met in TMAH, KOH and ammonia baths. Clusters and etchants are crossed systematically, so this needn't be a workable etch, and one step's rate isn't a film's etch rate.", "cluster_smiles": "[F][GeH:1]([SiH3])[H:2]", "etchant_smiles": "[OH-:3]", "numbered_atoms": "1 is the centre, 2 leaves it, and 3 or an atom like it attacks. Protons on N, O, S and halogens are free to move, so the names are of the starting forms.", "total_charge": -1, "method": {"search": "A learned potential (OrbMol-v2), with a correction for the solvent that we fitted to DFT, searched at random for the complexes, intermediates and saddles, with protons passing directly or by way of the other molecules. It kept only paths on which the named etchant breaks the named bond, though a water may bind the centre too, and which leave the cluster's other bonds whole. So an attack by another of the molecules, on another bond or on a capping group may be faster. Most of that search ran on a quicker network that we taught to copy the potential, which then refined the lowest. All structures are closed shells, so no path by way of radicals, or of the solid's own electrons and holes, was searched.", "structures_and_vibrations": "B3LYP-D4 in PySCF, in a C-PCM continuum of water with SMD's radii (but at least 2 Å for metals), then converged the lowest candidates, followed each saddle downhill to both its ends by relaxations in short steps, and gave the vibrations, by differences of its forces. Its basis is def2-SVP on H to F, and def2-TZVP on heavier atoms without the main groups' f functions, with diffuse functions on N, chalcogens and halogens. Every structure, vibration and energy here is from DFT or beyond. ", "energies": "Final energies are single points by PySCF, in the def2-TZVPD basis with density fitting, in SMD's continuum of water at 25 °C, with SMD18's radii for Br and I and at least 2 Å for each metal. Elements past Kr have def2's scalar-relativistic core potentials, and there is no other relativity, no spin–orbit coupling and no counterpoise correction. The second continuum is C-PCM, with 1.2 times the van der Waals radii (1.32 Å for H, and at least 2.4 Å for metals) and no surface tensions. The values in a vacuum are on the same structures. There most ions with two or more negative charges don't bind their last electrons, which only the basis holds in. CCSD(T) is a composite estimate of its basis limit in a vacuum, with ωB97M-V's solvation energy added: Hartree–Fock in quadruple zeta, MP2's correlation extrapolated from triple and quadruple zeta (both by PySCF), and Psi4's DLPNO-CCSD(T) less its local MP2 in triple zeta, with its normal cut-offs, but for a tight one on pairs and looser ones on triples. The bases are jun-cc-pV(n+d)Z for H, B to F and Al to Cl, cc-pwCVnZ for the d block, and aug-cc-pwCVnZ less its highest diffuse shell for the heavier p block, with core potentials from Cu on. The d block's outer cores and the heavier p block's d shells are correlated, and other cores are frozen. On 14 small reactions of ours, the local approximation was 0.014 eV (0.6% of their mean size) from canonical CCSD(T) on average, and at most 0.04 eV (3%), and bound every complex a little too weakly. ωB97M-V was repeated in def2-QZVPPD, as a check of the basis. Psi4 repeated ωB97M-V as a second code, with PCMSolver's IEF-PCM on the same spheres, in the median of five tilings. It began from PySCF's orbitals in a small basis, and took from PySCF SMD's surface tensions and any core potentials' integrals.", "charges_and_bond_orders": "Charges, Wiberg's bond orders (both in intrinsic atomic orbitals) and frontier levels are ωB97M-V's in SMD. Atoms are numbered by their lines in that point's own structure, and angles are in degrees.", "free_energies": "A free energy adds to each method's energy the zero-point and thermal terms of a rigid rotor and harmonic oscillator, with Grimme's free-rotor entropy for soft modes, at 1 mol/L. Each state is the lowest arrangement that was found for it, with no symmetry number or entropy of conformers, so values are for one bond. Changes of conformer and of hydrogen bonds, the moves of protons away from an intermediate's centre or within the reactants' and products' complexes, and a metal's uptake of water are all taken to be fast.", "barriers_and_rates": "The barrier is the largest rise in free energy along the path, from the separate reactants, their complex, or any intermediate that is reached before that rise's top. B3LYP-D4, with estimated thermal terms, judges which minima off the path are so reached. But where such a minimum seemed deep enough to raise the barrier, and its way in lay within about 30 kJ/mol of that top, ωB97M-V at 25 °C settles it for all methods. Every method's barrier is along the path that is lowest by ωB97M-V, which needn't be its own lowest. Rates are Eyring's, with no tunnelling or recrossing. The continuum is that of pure water at 25 °C at every temperature, which is a rough stand-in for a hot or concentrated bath, and its own entropy is counted in the energy. Bringing molecules together costs a gas's entropy here, so a barrier from the separate reactants probably grows too fast with temperature, by roughly 15 kJ/mol in 100 K, and these rates give no reliable activation energy."}, "known_errors": "These calculations missed their check against measurements, in every method. On 31 measured rates of molecules in water, ωB97M-V's barriers are 13 kJ/mol (17%) off on average, which is over a hundredfold in rate. It orders 49 of 53 clearly different pairs of molecules' rates rightly, but its differences are about as far off as the measured ones are large. Against 19 etch rates of Si, Ge and their compounds, each taken as one site's barrier, it's 27 kJ/mol (30%) off, and orders only 16 of 21 clear pairs rightly, so it doesn't predict selectivities. Its 22 activation energies are 30 kJ/mol (51%) too low on average. No molecule tested an oxidation, fluoride's attack on Si, or any bond of Si or Ge but Si–O, and nothing tested HfO₂, ZrO₂, a low-k film or any III–V compound but AlN. For bonds of Ge, ωB97M-V rightly makes SiGe slower than Si in TMAH, but with a barrier 40 kJ/mol (46%) too high. That of Ge in H₂O₂ is 57 (83%) too high, which wrongly makes it slower than Si there, though it really etches far faster. Water's own path also runs in such a bath, so a barrier above water's doesn't mean that this etchant slows the step. In our own tests, three new searches in place of the one, with an earlier and less thorough way of following them up, moved 102 barriers by 4 kJ/mol (6%) on average, 13 of them by over 10, and by at most 26. Converging and vibrating the structures again in a triple-zeta basis on every atom moved 21 smaller cases' barriers by 1.2 kJ/mol (1.4%) on average, and by at most 4. The forces leave out the grid's response. Adding it, on a finer grid, moved 34 structures' free energies by 0.3 kJ/mol on average (0.4% of a typical barrier), and by at most 3.", "separate_reactants": {"about": "The zero of every level is the cluster alone at 1 mol/L, and the etchant together with its waters at 1 mol/L, each in the continuum.", "cluster": {"centre": "Ge2", "centre's_charge": 0.73, "centre's_neighbours": [{"atoms": "Ge2–H4", "group": "H, which leaves", "length_ang": 1.538, "bond_order": 0.94, "charge": -0.09}, {"atoms": "Ge2–F1", "group": "F", "length_ang": 1.818, "bond_order": 0.58, "charge": -0.61, "hydrogen_bonds_accepted": 0, "angle_from_the_leaving_atom": 103}, {"atoms": "Ge2–Si3", "group": "SiH₃", "length_ang": 2.395, "bond_order": 0.97, "charge": 0.43, "angle_from_the_leaving_atom": 116}, {"atoms": "Ge2–H5", "group": "H", "length_ang": 1.538, "bond_order": 0.94, "charge": -0.09, "angle_from_the_leaving_atom": 112}], "highest_filled_eV": -10.237, "lowest_empty_eV": 0.957}, "etchant_with_its_waters": {"molecules": "OH⁻ + 3 H₂O", "highest_filled_eV": -9.85}}, "mechanism": "associative: the centre takes a new group, and the bond breaks afterwards", "lowest_path_found": [{"point": "the reactants' complex", "molecules": "GeSiH₅F + OH⁻ + 3 H₂O", "free_energy_at_25_C_kJ_per_mol": {"ωB97M-V": 31.3, "PBE0-D3(BJ)": 32.1, "r²SCAN-D4": 29.2, "LC-ωPBE-D3(BJ)": 34.9, "CCSD(T)": 32.1, "ωB97M-V in C-PCM": 39.9}, "energy_without_thermal_terms_by_ωB97M-V_kJ_per_mol": -25.3, "centre": "Ge2", "centre's_charge": 0.71, "centre's_neighbours": [{"atoms": "Ge2–H4", "group": "H, which leaves", "length_ang": 1.537, "bond_order": 0.95, "charge": -0.08}, {"atoms": "Ge2–F1", "group": "F", "length_ang": 1.835, "bond_order": 0.56, "charge": -0.58, "hydrogen_bonds_accepted": 2, "angle_from_the_leaving_atom": 102}, {"atoms": "Ge2–Si3", "group": "SiH₃", "length_ang": 2.396, "bond_order": 0.97, "charge": 0.43, "angle_from_the_leaving_atom": 117}, {"atoms": "Ge2–H9", "group": "H", "length_ang": 1.537, "bond_order": 0.95, "charge": -0.08, "angle_from_the_leaving_atom": 112}]}, {"point": "held point 1", "what": "No lower saddle was found for this part, in which Ge2–O8 forms. In its place this is the structure relaxed with Ge2–O8 held apart, from which DFT falls to the bonded side when it's let go.", "force_left_on_that_bond_eV_per_ang": 0.11, "free_energy_at_25_C_kJ_per_mol": {"ωB97M-V": 38.2, "PBE0-D3(BJ)": 39.8, "r²SCAN-D4": 36.2, "LC-ωPBE-D3(BJ)": 41.3, "CCSD(T)": 41.9, "ωB97M-V in C-PCM": 41.4}, "energy_without_thermal_terms_by_ωB97M-V_kJ_per_mol": -22.1, "centre": "Ge2", "centre's_charge": 0.71, "centre's_neighbours": [{"atoms": "Ge2–H4", "group": "H, which leaves", "length_ang": 1.536, "bond_order": 0.94, "charge": -0.09}, {"atoms": "Ge2–F1", "group": "F", "length_ang": 1.825, "bond_order": 0.57, "charge": -0.62, "hydrogen_bonds_accepted": 0, "angle_from_the_leaving_atom": 102}, {"atoms": "Ge2–Si3", "group": "SiH₃", "length_ang": 2.396, "bond_order": 0.97, "charge": 0.42, "angle_from_the_leaving_atom": 117}, {"atoms": "Ge2–O8", "group": "OH", "length_ang": 3.456, "bond_order": 0.04, "charge": -1.01, "hydrogen_bonds_accepted": 2, "angle_from_the_leaving_atom": 79}, {"atoms": "Ge2–H9", "group": "H", "length_ang": 1.538, "bond_order": 0.94, "charge": -0.09, "angle_from_the_leaving_atom": 112}]}, {"point": "intermediate 1", "what": "an adduct", "molecules": "GeSiH₆OF⁻ + 3 H₂O", "free_energy_at_25_C_kJ_per_mol": {"ωB97M-V": -9.9, "PBE0-D3(BJ)": -2.6, "r²SCAN-D4": -8.3, "LC-ωPBE-D3(BJ)": -4.8, "CCSD(T)": -1.8, "ωB97M-V in C-PCM": -16.4}, "energy_without_thermal_terms_by_ωB97M-V_kJ_per_mol": -79.2, "centre": "Ge2", "centre's_charge": 0.66, "centre's_neighbours": [{"atoms": "Ge2–H4", "group": "H, which leaves", "length_ang": 1.538, "bond_order": 0.93, "charge": -0.12}, {"atoms": "Ge2–F1", "group": "F", "length_ang": 2.207, "bond_order": 0.23, "charge": -0.72, "hydrogen_bonds_accepted": 1, "angle_from_the_leaving_atom": 83}, {"atoms": "Ge2–Si3", "group": "SiH₃", "length_ang": 2.379, "bond_order": 0.98, "charge": 0.41, "angle_from_the_leaving_atom": 122}, {"atoms": "Ge2–O8", "group": "OH", "length_ang": 1.949, "bond_order": 0.54, "charge": -0.91, "hydrogen_bonds_accepted": 1, "angle_from_the_leaving_atom": 96}, {"atoms": "Ge2–H9", "group": "H", "length_ang": 1.54, "bond_order": 0.93, "charge": -0.11, "angle_from_the_leaving_atom": 115}]}, {"point": "held point 2", "what": "No lower saddle was found for this part, in which Ge2–H4 breaks. In its place this is the structure relaxed with Ge2–H4 held apart, from which DFT falls to the bonded side when it's let go.", "force_left_on_that_bond_eV_per_ang": 0.12, "free_energy_at_25_C_kJ_per_mol": {"ωB97M-V": 85.1, "PBE0-D3(BJ)": 83.0, "r²SCAN-D4": 78.7, "LC-ωPBE-D3(BJ)": 90.7, "CCSD(T)": 96.5, "ωB97M-V in C-PCM": 86.4}, "energy_without_thermal_terms_by_ωB97M-V_kJ_per_mol": 37.9, "note": "By ωB97M-V, with the thermal terms, it lies under a neighbouring minimum, and so is no barrier from that side.", "centre": "Ge2", "centre's_charge": 1.06, "centre's_neighbours": [{"atoms": "Ge2–H4", "group": "H, which leaves", "length_ang": 3.106, "bond_order": 0.05, "charge": -0.49}, {"atoms": "Ge2–F1", "group": "F", "length_ang": 1.815, "bond_order": 0.57, "charge": -0.62, "hydrogen_bonds_accepted": 0, "angle_from_the_leaving_atom": 172}, {"atoms": "Ge2–Si3", "group": "SiH₃", "length_ang": 2.396, "bond_order": 0.94, "charge": 0.41, "angle_from_the_leaving_atom": 66}, {"atoms": "Ge2–O5", "group": "OH", "length_ang": 1.799, "bond_order": 0.78, "charge": -0.9, "hydrogen_bonds_accepted": 0, "angle_from_the_leaving_atom": 84}, {"atoms": "Ge2–H9", "group": "H", "length_ang": 1.539, "bond_order": 0.9, "charge": -0.11, "angle_from_the_leaving_atom": 85}], "other_imaginary_modes_counted_as_real_per_cm": ["30i"]}, {"point": "intermediate 2", "what": "an intermediate with the bond broken and a new group on the centre", "molecules": "GeSiH₅OF + H⁻ + 3 H₂O", "free_energy_at_25_C_kJ_per_mol": {"ωB97M-V": 88.8, "PBE0-D3(BJ)": 86.0, "r²SCAN-D4": 78.6, "LC-ωPBE-D3(BJ)": 96.8, "CCSD(T)": 96.9, "ωB97M-V in C-PCM": 87.8}, "energy_without_thermal_terms_by_ωB97M-V_kJ_per_mol": 28.0, "centre": "Ge2", "centre's_charge": 1.05, "centre's_neighbours": [{"atoms": "Ge2–H4", "group": "H, which leaves", "length_ang": 3.388, "bond_order": 0, "charge": -0.53}, {"atoms": "Ge2–F1", "group": "F", "length_ang": 1.829, "bond_order": 0.55, "charge": -0.6, "hydrogen_bonds_accepted": 1, "angle_from_the_leaving_atom": 91}, {"atoms": "Ge2–Si3", "group": "SiH₃", "length_ang": 2.399, "bond_order": 0.94, "charge": 0.41, "angle_from_the_leaving_atom": 78}, {"atoms": "Ge2–O5", "group": "OH", "length_ang": 1.784, "bond_order": 0.84, "charge": -0.91, "hydrogen_bonds_accepted": 0, "angle_from_the_leaving_atom": 43}, {"atoms": "Ge2–H9", "group": "H", "length_ang": 1.534, "bond_order": 0.93, "charge": -0.08, "angle_from_the_leaving_atom": 150}]}, {"point": "saddle 1", "what": "Between the two ends of its descents, H13 moves from O5 to H4.", "unstable_mode_per_cm": "1044i", "that_mode_mostly_changes": ["H4–H13", "O5–H13"], "free_energy_at_25_C_kJ_per_mol": {"ωB97M-V": 88.1, "PBE0-D3(BJ)": 83.5, "r²SCAN-D4": 72.6, "LC-ωPBE-D3(BJ)": 94.8, "CCSD(T)": 93.2, "ωB97M-V in C-PCM": 87.7}, "energy_without_thermal_terms_by_ωB97M-V_kJ_per_mol": 38.1, "note": "By ωB97M-V, with the thermal terms, it lies under a neighbouring minimum, and so is no barrier from that side.", "centre": "Ge2", "centre's_charge": 1.04, "centre's_neighbours": [{"atoms": "Ge2–H4", "group": "H, which leaves", "length_ang": 3.344, "bond_order": 0, "charge": -0.46}, {"atoms": "Ge2–F1", "group": "F", "length_ang": 1.832, "bond_order": 0.55, "charge": -0.6, "hydrogen_bonds_accepted": 1, "angle_from_the_leaving_atom": 90}, {"atoms": "Ge2–Si3", "group": "SiH₃", "length_ang": 2.399, "bond_order": 0.94, "charge": 0.4, "angle_from_the_leaving_atom": 83}, {"atoms": "Ge2–O5", "group": "OH", "length_ang": 1.773, "bond_order": 0.86, "charge": -0.91, "hydrogen_bonds_accepted": 1, "angle_from_the_leaving_atom": 39}, {"atoms": "Ge2–H9", "group": "H", "length_ang": 1.538, "bond_order": 0.92, "charge": -0.09, "angle_from_the_leaving_atom": 148}], "other_changing_bonds": [{"atoms": "H4–H13", "length_ang": 1.112, "bond_order": 0.4}, {"atoms": "O5–H13", "length_ang": 1.152, "bond_order": 0.48}]}, {"point": "the products' complex", "molecules": "GeSiH₆O₂F⁻ + H₂ + 2 H₂O", "free_energy_at_25_C_kJ_per_mol": {"ωB97M-V": -24.8, "PBE0-D3(BJ)": -10.7, "r²SCAN-D4": -26.3, "LC-ωPBE-D3(BJ)": -15.9, "CCSD(T)": -14.4, "ωB97M-V in C-PCM": -36.2}, "energy_without_thermal_terms_by_ωB97M-V_kJ_per_mol": -72.6, "centre": "Ge2", "centre's_charge": 1.04, "centre's_neighbours": [{"atoms": "Ge2–H4", "group": "H₂, which leaves", "length_ang": 3.378, "bond_order": 0, "charge": 0.0}, {"atoms": "Ge2–F1", "group": "F", "length_ang": 2.024, "bond_order": 0.34, "charge": -0.73, "hydrogen_bonds_accepted": 0}, {"atoms": "Ge2–Si3", "group": "SiH₃", "length_ang": 2.387, "bond_order": 0.94, "charge": 0.38}, {"atoms": "Ge2–O5", "group": "OH", "length_ang": 1.85, "bond_order": 0.67, "charge": -0.87, "hydrogen_bonds_accepted": 1}, {"atoms": "Ge2–O6", "group": "OH", "length_ang": 1.939, "bond_order": 0.55, "charge": -0.9, "hydrogen_bonds_accepted": 1}, {"atoms": "Ge2–H9", "group": "H", "length_ang": 1.542, "bond_order": 0.89, "charge": -0.14}]}], "barrier": {"at_25_C_kJ_per_mol": {"ωB97M-V": 98.7, "PBE0-D3(BJ)": 88.7, "r²SCAN-D4": 87.0, "LC-ωPBE-D3(BJ)": 101.7, "CCSD(T)": 98.7, "ωB97M-V in C-PCM": 104.2}, "range_over_the_methods_kJ_per_mol": 17.2, "that_range_as_percent_of_ωB97M-V's_barrier": 17, "by_ωB97M-V_it_runs": "from intermediate 1 to intermediate 2", "its_parts_by_ωB97M-V_kJ_per_mol": {"energy_in_a_vacuum": 115.3, "the_continuum": -8.1, "zero_point_energy": -9.4, "thermal_enthalpy": -1.6, "minus_T_times_entropy": 2.4}, "the_same_rise_by_the_structures'_B3LYP-D4_kJ_per_mol": 104.8, "the_same_rise_in_repeats_kJ_per_mol": {"ωB97M-V/def2-QZVPPD": 97.3, "ωB97M-V by Psi4": 99.2}}, "rates": [{"celsius": 25, "barrier_by_ωB97M-V_kJ_per_mol": 98.7, "log10_of_the_rate_per_second_with_1_mol_per_L_of_etchant": {"ωB97M-V": -4.5, "PBE0-D3(BJ)": -2.7, "r²SCAN-D4": -2.4, "LC-ωPBE-D3(BJ)": -5.0, "CCSD(T)": -4.5, "ωB97M-V in C-PCM": -5.5}, "log10_of_the_dilute_rate_constant_from_the_separate_reactants_by_ωB97M-V_L_per_mol_s": -2.8}, {"celsius": 80, "barrier_by_ωB97M-V_kJ_per_mol": 99.2, "log10_of_the_rate_per_second_with_1_mol_per_L_of_etchant": {"ωB97M-V": -1.8, "PBE0-D3(BJ)": -1.4, "r²SCAN-D4": -0.3, "LC-ωPBE-D3(BJ)": -3.0, "CCSD(T)": -3.0, "ωB97M-V in C-PCM": -2.6}}], "another_path": {"mechanism": "associative: the centre takes a new group, and the bond breaks afterwards", "points": ["the reactants' complex", "held point 1", "intermediate 1", {"point": "saddle 2", "what": "Between the two ends of its descents, Ge2–H4 breaks, H13 moves from O5 to O8 and H18 moves from O8 to H4.", "unstable_mode_per_cm": "805i", "that_mode_mostly_changes": ["O8–H18", "H4–H18"], "free_energy_at_25_C_kJ_per_mol": {"ωB97M-V": 96.2, "PBE0-D3(BJ)": 88.9, "r²SCAN-D4": 75.2, "LC-ωPBE-D3(BJ)": 101.6, "CCSD(T)": 107.7, "ωB97M-V in C-PCM": 86.8}, "energy_without_thermal_terms_by_ωB97M-V_kJ_per_mol": 36.7, "centre": "Ge2", "centre's_charge": 0.97, "centre's_neighbours": [{"atoms": "Ge2–H4", "group": "H₂, which leaves", "length_ang": 2.115, "bond_order": 0.22, "charge": -0.27}, {"atoms": "Ge2–F1", "group": "F", "length_ang": 1.864, "bond_order": 0.49, "charge": -0.66, "hydrogen_bonds_accepted": 0, "angle_from_the_leaving_atom": 180}, {"atoms": "Ge2–Si3", "group": "SiH₃", "length_ang": 2.387, "bond_order": 0.94, "charge": 0.41, "angle_from_the_leaving_atom": 79}, {"atoms": "Ge2–O5", "group": "OH", "length_ang": 1.817, "bond_order": 0.74, "charge": -0.88, "hydrogen_bonds_accepted": 1, "angle_from_the_leaving_atom": 87}, {"atoms": "Ge2–H9", "group": "H", "length_ang": 1.538, "bond_order": 0.9, "charge": -0.11, "angle_from_the_leaving_atom": 83}], "other_changing_bonds": [{"atoms": "H4–H18", "length_ang": 0.958, "bond_order": 0.53}, {"atoms": "O8–H18", "length_ang": 1.319, "bond_order": 0.34}]}, "the products' complex"], "barrier_at_25_C_kJ_per_mol": {"ωB97M-V": 106.1, "PBE0-D3(BJ)": 91.5, "r²SCAN-D4": 83.5, "LC-ωPBE-D3(BJ)": 106.4, "CCSD(T)": 109.5, "ωB97M-V in C-PCM": 103.2}}, "net_reaction": {"about": "That bond's reaction with the neutral reagent, between separate molecules in the continuum with no explicit water, each at 1 mol/L but for water, which is pure. Against eight measured equilibria, ωB97M-V's net reactions are 28 kJ/mol (109%) too favourable for the four in which HF replaces a borate's OH, and 6 (47%) off on average for the rest.", "smiles": "O + [F][GeH2][SiH3] >> [H][H] + [OH][GeH]([F])[SiH3]", "free_energy_at_25_C_kJ_per_mol": {"ωB97M-V": -20.1, "PBE0-D3(BJ)": -14.7, "r²SCAN-D4": -26.6, "LC-ωPBE-D3(BJ)": -16.1, "CCSD(T)": -17.6, "ωB97M-V in C-PCM": -25.1}, "energy_without_thermal_terms_by_ωB97M-V_kJ_per_mol": -5.7}, "other_saddles_or_held_points": {"about": "These are the structures' own B3LYP-D4 energies, with no thermal terms, above the reactants' complex. None is on the paths above.", "list": [{"between": ["the reactants' complex", "an adduct"], "is_a_saddle": false, "energy_kJ_per_mol": 6.1, "changing_bonds_ang": ["Ge–O 3.46"]}]}, "starts_in_the_search": 8863, "series": ["Ge(SiH₃)–H, with H or F on the centre, in which what changes is the number of F groups on the centre", "GeH(SiH₃)F–H with each etchant"], "structures_ang": {"the separate cluster": ["F 1.905 1.291 0.300", "Ge 0.145 0.964 0.619", "Si -0.327 -1.035 -0.613", "H 0.090 0.849 2.152", "H -0.542 2.247 0.121", "H -0.121 -0.777 -2.059", "H 0.587 -2.111 -0.156", "H -1.736 -1.428 -0.363"], "the reactants' complex": ["F 0.770 0.951 2.078", "Ge -1.038 1.195 2.274", "Si -2.012 0.382 0.242", "H -1.331 0.386 3.547", "O 1.507 -0.760 -1.569", "O -0.574 -1.481 -2.949", "O 1.435 -1.632 0.914", "O 1.721 1.670 -0.584", "H -1.128 2.709 2.522", "H -3.482 0.560 0.358", "H -1.688 -1.054 0.081", "H -1.495 1.168 -0.901", "H 1.264 -0.818 1.415", "H 2.326 -1.044 -2.000", "H 0.248 -1.211 -2.407", "H -1.125 -1.980 -2.328", "H 1.477 -1.322 -0.049", "H 1.656 0.744 -0.988", "H 1.466 1.539 0.344"], "held point 1": ["F -2.852 -1.866 -1.292", "Ge -1.603 -0.822 -0.468", "Si -0.814 -2.155 1.360", "H -0.612 -0.540 -1.606", "O 2.348 -0.309 -0.420", "O -0.293 2.699 -0.224", "O 1.585 1.806 -2.128", "O 0.842 0.931 1.235", "H -2.420 0.427 -0.096", "H -0.918 -1.389 2.625", "H 0.593 -2.558 1.126", "H -1.666 -3.369 1.450", "H 1.902 -1.117 -0.713", "H -1.177 2.380 -0.460", "H 0.085 1.986 0.418", "H 0.891 2.186 -1.543", "H 1.909 1.032 -1.613", "H 1.732 0.096 0.296", "H 0.466 0.583 2.054"], "intermediate 1": ["F 1.752 0.172 1.876", "Ge 0.549 1.381 0.476", "Si 1.579 -0.107 -1.069", "H -0.615 0.948 1.382", "O -1.913 -1.819 0.340", "O 0.235 -1.892 2.176", "O -2.098 0.260 -1.568", "O -0.536 2.319 -0.842", "H 1.355 2.585 0.998", "H 1.163 0.164 -2.472", "H 3.056 0.047 -0.998", "H 1.244 -1.519 -0.758", "H -1.126 -1.752 0.925", "H 0.859 -1.115 2.075", "H 0.766 -2.671 1.952", "H -1.870 -1.058 -0.280", "H -1.780 -0.033 -2.435", "H -1.062 3.017 -0.422", "H -1.559 1.074 -1.356"], "held point 2": ["F -0.600 -3.714 -0.271", "Ge -0.270 -1.950 -0.545", "Si 0.047 -0.998 1.630", "H 0.223 1.116 -0.579", "O -1.826 -1.528 -1.343", "O -2.201 1.166 -0.939", "O 0.753 2.871 1.117", "O 2.566 0.562 -1.281", "H 0.851 -2.011 -1.597", "H 1.389 -0.382 1.722", "H -1.025 -0.016 1.903", "H -0.049 -2.111 2.614", "H -2.071 -0.581 -1.186", "H -1.201 1.212 -0.766", "H -2.606 1.366 -0.081", "H 0.541 2.160 0.439", "H 1.338 2.425 1.748", "H 1.625 0.774 -1.005", "H 2.516 -0.359 -1.580"], "intermediate 2": ["F 1.795 1.977 -0.736", "Ge 0.496 2.337 0.500", "Si -1.510 1.493 -0.511", "H 0.485 -0.891 1.530", "O 1.035 1.429 1.938", "O 0.081 -2.459 -1.857", "O -1.294 -2.372 0.610", "O 2.004 -0.905 -0.520", "H 0.715 3.824 0.806", "H -2.117 2.573 -1.327", "H -2.444 1.079 0.563", "H -1.150 0.342 -1.368", "H 0.806 0.435 1.822", "H 0.818 -1.893 -1.535", "H -0.508 -2.497 -1.072", "H -2.105 -1.841 0.595", "H -0.598 -1.758 1.009", "H 2.059 0.039 -0.751", "H 1.433 -0.911 0.303"], "saddle 1": ["F 1.850 0.251 2.197", "Ge 0.117 0.370 1.618", "Si 0.121 2.219 0.090", "H 0.890 -1.354 -1.141", "O -0.174 -1.202 0.852", "O 3.198 -0.588 -0.218", "O -2.730 -1.348 -0.110", "O -1.243 -0.546 -2.414", "H -0.672 0.440 2.937", "H 1.067 1.938 -1.013", "H -1.254 2.387 -0.439", "H 0.533 3.445 0.819", "H 0.370 -1.285 -0.161", "H 2.938 -0.281 0.669", "H 2.340 -0.893 -0.609", "H -1.836 -1.320 0.321", "H -3.232 -0.638 0.319", "H -1.895 -0.762 -1.714", "H -0.390 -0.832 -2.004"], "the products' complex": ["F -1.863 0.696 2.243", "Ge -0.133 0.375 1.242", "Si -1.269 1.335 -0.625", "H 1.567 3.118 0.243", "O -0.447 -1.412 1.605", "O 1.480 -0.078 0.268", "O -0.936 -2.699 -0.817", "O 1.242 -1.390 -2.033", "H 0.593 1.117 2.382", "H -2.471 0.516 -0.929", "H -1.719 2.711 -0.288", "H -0.428 1.406 -1.849", "H -1.251 -1.448 2.148", "H 2.146 -0.473 0.851", "H 1.100 3.708 0.131", "H -0.808 -2.289 0.070", "H -0.201 -2.316 -1.344", "H 1.390 -0.902 -1.171", "H 2.008 -1.976 -2.127"], "saddle 2": ["F 0.354 2.246 2.447", "Ge -0.136 1.792 0.707", "Si -1.991 0.342 1.098", "H -0.680 1.273 -1.270", "O 1.469 1.006 0.383", "O 0.531 -2.579 -0.996", "O 1.421 -1.588 1.496", "O 0.944 -0.156 -1.965", "H -0.239 3.226 0.159", "H -2.235 0.124 2.547", "H -3.190 0.972 0.487", "H -1.725 -0.957 0.437", "H 1.471 0.604 -0.527", "H 0.665 -1.692 -1.446", "H -0.429 -2.702 -0.969", "H 1.093 -2.026 0.679", "H 1.496 -0.647 1.223", "H -0.028 0.669 -1.628", "H 1.210 0.094 -2.862"]}, "run_times": ["search by a learned potential (OrbMol-v2) plus a model of solvation, 2 runs (11 to 19 atoms): 298 to 960 s each on 16 vCPUs (AMD EPYC).", "convergence of saddles, with the descents to their ends, by B3LYP-D4 in C-PCM water, in PySCF, 6 runs (19 atoms): 341 to 779 s each on 8 vCPUs (AMD EPYC, Intel Xeon).", "relaxation of the lowest candidates by B3LYP-D4 in C-PCM water, in PySCF, 4 runs (19 atoms): 211 to 282 s each on 8 vCPUs (AMD EPYC, Intel Xeon).", "vibrations by B3LYP-D4 in C-PCM water, in PySCF, 8 runs (19 atoms): 220 to 912 s each on 16 vCPUs (AMD EPYC, Intel Xeon).", "def2-TZVPD single points in PySCF, in four functionals in SMD water, and in ωB97M-V also in C-PCM and a vacuum, 16 runs (2 to 19 atoms): 5 to 557 s each on 4 vCPUs (AMD EPYC, Intel Xeon).", "search by a learned potential (OrbMol-v2) plus a model of solvation, 4 runs (2 to 9 atoms): 10 to 29 s each on 4 vCPUs (AMD EPYC).", "relaxation of the lowest candidates by B3LYP-D4 in C-PCM water, in PySCF, 5 runs (2 to 11 atoms): 12 to 108 s each on 4 vCPUs (AMD EPYC).", "vibrations by B3LYP-D4 in C-PCM water, in PySCF, 5 runs (2 to 11 atoms): 4 to 108 s each on 4 vCPUs (AMD EPYC, Intel Xeon).", "ωB97M-V/def2-QZVPPD single point in SMD water, in PySCF, 8 runs (19 atoms): 153 to 215 s each on 8 vCPUs (AMD EPYC, Intel Xeon).", "ωB97M-V/def2-QZVPPD single point in SMD water, in PySCF, 2 runs (8 to 11 atoms): 46 to 61 s each on 4 vCPUs (AMD EPYC)."]}